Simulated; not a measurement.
{"formula": "Pd5In2Al", "space_group": "Pbam", "property": "optical response and colour of a metal", "method": {"name": "r²SCAN", "program": "dft", "known_error": "In our tests on 21 metals, its reflectance near 633 nm missed the measured one by 4 percentage points in the median, but by 19 to 28 in copper, TiN and AuAl₂, and in an earlier test by 38 in VN."}, "notes": ["The spectrum is that of independent particles, without local fields or spin–orbit coupling. The free electrons' damping isn't calculated, but taken as 0.1 eV. The transitions between bands are smeared by 0.1 eV, and their lifetimes, which would smooth peaks and dips, are left out.", "A reflectance is a flat surface's at normal incidence, and the colour is that of its mirror reflection in daylight. They and ε are means over polarisations. The film is free-standing and has that mean ε, and the sunlight is AM1.5G. The sphere is far smaller than the wavelength, and a value for a range is a mean over photon energy.", "The lowest plasmon is taken as the first energy at which ε₁ rises through zero with an ε₂ under 2, or under 5 if that zero is sharp."], "structure": {"cell": {"a": 5.561, "b": 10.924, "c": 4.193}, "sites": [["Pd", "2a", 0, 0, 0], ["Pd", "4g", 0.0689, 0.2662, 0], ["Pd", "4h", 0.1806, 0.5991, 0.5], ["In", "4h", 0.1672, 0.8554, 0.5], ["Al", "2c", 0, 0.5, 0]], "relaxed_in": "r²SCAN", "starting_structure": "a calculated one from the Alexandria database"}, "values": {"unscreened_plasma_energy_of_free_electrons_eV": 4.07, "least_unscreened_plasma_energy_over_polarisations_eV": 3.77, "polarisation_of_plasmon_and_onset": "along c", "lowest_plasmon_eV": null, "interband_onset_eV": null, "reflectance_percent": {"450 nm": 50, "550 nm": 56, "633 nm": 64, "650 nm": 65}, "permittivity_at_633_nm": {"ε1": -8.9, "ε2": 12}, "interband_ε2": {"0.5 eV": 88, "0.75 eV": 91, "1 eV": 47, "1.25 eV": 31, "1.5 eV": 19, "2 eV": 12, "3 eV": 8.9, "5 eV": 6.3}, "plasmonic_quality_−ε1/ε2_at_633_nm": 0.72, "colour_CIELAB": {"L*": 80, "a*": 3, "b*": 7, "C*": 7}, "sunlight_absorbed_by_an_opaque_piece_percent": 33, "daylight_through_a_10_nm_film_percent": 35, "width_of_hyperbolic_range_eV": 0.0, "absorption_of_a_small_sphere_in_water_um2_per_um3": {"400 to 700 nm": 24, "700 to 1350 nm": 4.1}, "mean_interband_ε2_from_800_to_2500_nm": 55}, "ground_state": {"method": "r²SCAN", "program": "dft", "energy_above_hull_meV_per_atom": 4, "magnetic_order": "none"}, "notes_on_the_results": {"notes": ["The free electrons' plasma energy is 4.07 eV (3.8 along a, 4.1 along b and 4.3 along c). The plasmon is given for light polarised along c, where the crystal conducts best. That polarisation's ε₁ first rises through zero at 3.89 eV, but with an ε₂ of 6.0 that is too damped to count as a plasmon. That polarisation has no plasmon up to 24 eV.", "For light polarised along c, the ε₂ of the transitions between bands is already over 1 at 0.3 eV, the lowest energy that is looked at, so no onset is given.", "At 633 nm, by axis, ε is −6.4 + 13i along a, −11 + 12i along b and −9.2 + 13i along c. Depending on the polarisation, it reflects 59% along a, 69% along b and 64% along c, a contrast of 10 points.", "The absorption of a small sphere of it in water has no strong, clear peak between 0.5 and 5 eV, but rises to 63 μm² per μm³ by 5 eV. The sphere's plasmon needs ε₁ near −3.5 and a small ε₂.", "From 4.90 eV to 5.92 eV, ε₁ is negative for one polarisation and positive for another, and that is the widest of several such stretches. But to count as hyperbolic it has to be larger in size than ε₂ in both, and no such range is 0.05 eV wide. Within that stretch it comes nearest at 5.12 eV, where ε is 0.40 + 6.2i along a, 0.19 + 6.1i along b and −0.26 + 6.1i along c."]}, "run_times": {"this_property": ["r²SCAN single point with independent-particle optics (16 atoms, 240 k-points, 120-point k-mesh for the optics, 249 bands, k·p interpolation between the k-points): 4.5 min on 4 vCPUs (Intel Xeon)."]}}